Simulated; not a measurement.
{"formula": "UTiF7", "space_group": "P2_1", "property": "magnetic ground state among collinear orders", "method": {"name": "r²SCAN+U (U = 1 eV on uranium and 1.4 eV on Ti)", "program": "dft", "known_error": "On oxides and halides of Ce and uranium we have tested it on only two measured magnets, which are too few to give its error."}, "notes": ["The moments are spins alone, and a site's is that within a sphere whose radius is about 0.4 of its atom's shortest bond.", "The values with spin–orbit coupling rest on a further run, with no atom moved and the spins started along c. All the others leave it out. A small change in an actinide's spin doesn't show that the coupling matters little.", "The moments on uranium are the spins alone, without the orbital moment, which opposes the spin and is usually as large or larger. The real moments on uranium, and their order, may be quite different, or they may vanish.", "In our tests on five chlorides and bromides, the gap in r²SCAN with a U was up to 1.5 eV too narrow. We have tested no fluoride, whose gap may be several eV too narrow."], "caution": "Some of these results are doubtful; see the notes after them.", "structure": {"cell": {"a": 5.968, "b": 5.783, "c": 8.191, "beta": 101.35}, "sites": [["U", "2a", 0.1636, 0, 0.1982], ["Ti", "2a", 0.312, 0.0061, 0.7276], ["F", "2a", 0.0563, 0.7768, 0.7098], ["F", "2a", 0.0513, 0.6868, 0.0184], ["F", "2a", 0.0943, 0.2747, 0.7122], ["F", "2a", 0.276, 1.0019, 0.4908], ["F", "2a", 0.3567, 0.0107, 0.9652], ["F", "2a", 0.4415, 0.2615, 0.2522], ["F", "2a", 0.4368, 0.7396, 0.2649]], "relaxed_in": "r²SCAN+U (U = 1 eV on uranium and 1.4 eV on Ti)", "starting_structure": "a guess, made by putting other elements into another crystal's structure, and relaxing or resizing it with learned potentials"}, "values": {"magnetic_order": "ferromagnetic", "kind_of_order_is_decided_in_this_method": false, "net_moment_μB_per_formula_unit": 3.0, "magnetisation_T": 0.25, "site_moments_μB": {"U": 1.7, "Ti": 0.69}, "with_spin_orbit": {"sizes_of_spin_moments_μB": {"U": 1.58, "Ti": 0.7}, "net_spin_moment_μB_per_formula_unit": 2.88}, "without_it_on_the_same_k_points": {"sizes_of_spin_moments_μB": {"U": 1.7, "Ti": 0.69}, "net_spin_moment_μB_per_formula_unit": 3.0}, "list_of_orders": [{"order": "parallel spins", "energy_meV_per_magnetic_atom": 0}, {"order": "spins opposed in none of the Ti–U pairs at 4.12 Å, none at 4.15 Å, none at 4.20 Å and half at 4.25 Å", "energy_meV_per_magnetic_atom": 0.4}, {"order": "spins opposed in all of the Ti–U pairs at 4.12 Å, none at 4.15 Å, none at 4.20 Å and none at 4.25 Å", "energy_meV_per_magnetic_atom": 0.6}, {"order": "spins opposed in all of the Ti–U pairs at 4.12 Å, none at 4.15 Å, none at 4.20 Å and half at 4.25 Å", "energy_meV_per_magnetic_atom": 1.2}, {"order": "Ti opposed to U (spins opposed in all of the Ti–U pairs at 4.12 Å, all at 4.15 Å, all at 4.20 Å and all at 4.25 Å)", "energy_meV_per_magnetic_atom": 5.7}]}, "ground_state": {"method": "r²SCAN+U", "program": "dft", "energy_above_hull_meV_per_atom": 0}, "notes_on_the_results": {"notes": ["By their coarse meshes of k-points, the list's energies can be several meV off.", "The magnetic order is undecided, since the lowest states are too close to rank with confidence. One of them has opposed spins and no net moment, and the values are for another. The pairs that F bridges at over 140° are Ti–F–U at 4.12 to 4.25 Å (144 to 173°); and U–F–U at 4.50 Å (156°).", "This is the lowest state found from 19 collinear starts. The list's distances and energies, per U or Ti atom, are from rougher runs with fewer k-points, on the structure relaxed from parallel spins. With the full k-points, and relaxed only where that promised a gain, the best other state lies 0.5 meV per U or Ti atom higher. The list leaves out further states, from +2.4 up.", "The electrons with a U may settle in several states, and this is the lowest that a search found in this cell."]}}